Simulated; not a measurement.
{"formula": "LaPdCu", "space_group": "P-6m2", "property": "surface energy and work function", "of": {"face": "(1 0 -1 0)", "terminations": ["La, with Pd at 1.27 Å beneath it as cut", "Cu, with Pd at 1.27 Å beneath it as cut"]}, "method": {"name": "r²SCAN on a slab", "program": "dft", "known_error": "In our r²SCAN tests, work functions were 0.2 eV too low on average and up to 0.7 (37 faces of 16 crystals), and five elements' mean surface energies within 21% of measurement; compounds' are untested."}, "notes": ["The surface stress is rough: in our test on one face of a metal, it went from 0.8 to 1.9 N/m with the mesh and the thickness.", "The cut breaks 23.4 La–Cu (3.19 Å), 11.7 La–Pd (3.19 Å) and 5.9 Pd–Cu (2.53 Å) bonds per nm², for the two new faces together.", "The slab's two sides differ, so its energy and stress are their means, and any pair of numbers is in the order of the terminations.", "The slab is bare and stoichiometric. A learned potential (PET-OMat) chose its cut and starting positions, from which r²SCAN relaxed it, with its middle held. A reconstruction may have been missed, and no other thickness was tried."], "caution": "The crystal's structure or ground state is in some doubt; see the notes after the results.", "structure": {"cell": {"a": 4.389, "c": 3.887}, "sites": [["La", "1a", 0, 0, 0], ["Pd", "1d", "1/3", "2/3", 0.5], ["Cu", "1f", "2/3", "1/3", 0.5]], "relaxed_in": "r²SCAN", "starting_structure": "a calculated one from the Alexandria database", "slab": {"atoms": 24, "thickness_A": 15.2, "surface_cell": {"a": 4.39, "b": 7.77, "gamma": 90.0}}}, "values": {"mean_surface_energy_J_per_m2": 1.29, "work_function_eV": [2.61, 4.32], "mean_tensile_surface_stress_averaged_over_directions_N_per_m": 1.6, "outer_atoms_move_out_from_slab_middle_A": [{"La": -0.25}, {"Cu": -0.16}]}, "ground_state": {"method": "r²SCAN", "program": "dft", "energy_above_hull_meV_per_atom": 23, "magnetic_order": "none"}, "notes_on_the_results": {"notes": ["Relaxing forms new Cu–Cu bonds of 2.44 Å, and doubles the face's cell.", "Another cut of this face gives 1.31 J/m², as the mean of its two sides.", "The remaining notes are on the crystal's structure and ground state.", "Learned potentials relaxed some other structures of this formula and put them higher, and DFT didn't calculate them, so one may still be lower."]}, "run_times": {"this_property": ["The learned potential PET-OMat, first guess at the structure, which DFT may not use (3 atoms): 9 s on 4 vCPUs (AMD EPYC).", "The learned potential PET-OMat, screening and relaxations of candidate slabs, 3 runs (at most 112 atoms): from 18 s (1 face) to 3.3 min (12 faces) on 16 vCPUs, summing to 4.0 min.", "r²SCAN relaxation in a fixed cell, 5 runs (cell with vacuum): from 15 s (12 atoms, 81 k-points, 4 steps) to 3.1 min (24 atoms, 45 k-points, 4 steps) on 16 vCPUs, summing to 5.7 min.", "r²SCAN single point, 5 runs: from 17 s (6 atoms, 1,768 k-points) to 2.0 min (24 atoms, 104 k-points, cell with vacuum) on 16 vCPUs, summing to 5.1 min.", "r²SCAN single point, 5 runs: from 13 s (3 atoms, 2,873 k-points) to 3.3 min (3 atoms, 4,056 k-points) on 4 vCPUs (Intel Xeon), summing to 8.1 min.", "Together these used 4.5 vCPU-hours.", "These runs were for 5 cuts of its faces together."]}}